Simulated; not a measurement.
{"title": "Cr dissolved in RhAl", "series": ["Cr in intermetallic compounds, on a host atom's site", "Guests in RhAl, on the Al site", "Guests in RhAl, on the Rh site"], "method": "Plane-wave PAW DFT in our DFT code, in a neutral periodic cell of the ideal crystal, of fixed size, at 0 K, with no zero-point energy or spin–orbit coupling. The learned potential PET-OMat-S 1.0 proposed starting structures, and gives none of the values. r²SCAN relaxed them with quicker settings: a 2×2×2 k-mesh, a smearing of 0.2 eV, coarser grids, larger cores for a host's late metals, and plane waves that fade out around 390 eV. r²SCAN's energies are single points at those structures, on a 8×8×8 mesh (interpolated from a coarser one) with that cutoff at 510 eV and a search for lower electronic and magnetic states, and are extrapolated from a smearing of 0.1 eV to none. PBEsol, RPBE and optB86b-vdW gave single points on the coarse mesh, with spin only where r²SCAN has moments and with those structures stretched to each one's own lattice, and take r²SCAN's correction for the mesh.", "definitions": "A solution energy is that of putting one guest atom in the crystal, and is positive where that costs energy. The guest comes from body-centred cubic Cr, begun antiferromagnetic, whose atoms' moments, in μB, are 2.5 in r²SCAN, 0.0 in PBEsol, 1.4 in RPBE and 0.8 in optB86b-vdW. A removed host atom goes to a reservoir at either of two limits. Each is where the host meets that pure element (face-centred cubic Rh; face-centred cubic Al) or, if that comes first, where the other element's vacancies cost nothing. Each method has its own limits, which are named as in r²SCAN. These are outer bounds, which ignore antisites, the host's other compounds and any that the guest would form. A relaxation volume is by how much the defect would swell a free crystal, from the cell's pressure. The strain energy is roughly what that swelling would take off the solution energy, and hasn't been taken off. A route's highest saddle includes the making of any vacancy, and so is its activation energy in equilibrium, along its easiest direction. Routes and sites that aren't listed aren't compared, and may be lower.", "known_errors": "These solution energies haven't been checked against measurements. In compounds, activation energies were on average 51% off the measured ones, and 9 of 10 were too high. That misses our mark for the values. In tests, a final mesh 1.6 times as dense moved 9 solution energies by 0.03 eV on average (0.9% of their size, and 0.06 eV at most). Cells of twice the size moved 15 solution energies by 0.05 eV on average (1.4% of their size, and 0.19 eV at most). VASP in our DFT code's place moved 9 solution energies by 0.01 eV on average (0.3% of their size, and 0.03 eV at most).", "doubts": ["Some of these results are doubtful; see the notes after them."], "host": {"name": "RhAl", "structure": "CsCl type", "space_group": "Pm-3m (221)", "r²SCAN lattice constants, Å": [2.979, 2.979, 2.979], "r²SCAN bulk modulus, GPa": 213, "supercell": "108 sites, at least 12.64 Å from their images", "formation energy, eV per atom": {"r²SCAN": -1.16, "PBEsol": -1.09, "RPBE": -1.06, "optB86b-vdW": -1.07}, "r²SCAN mean Bader charges, e": {"Rh": -2.15, "Al": 2.15}, "r²SCAN chemical potentials, in eV from the pure elements'": {"Rh-rich (where Al vacancies cost nothing)": {"Rh": -0.2, "Al": -2.13}, "Al-rich (where Rh vacancies cost nothing)": {"Rh": -1.99, "Al": -0.34}}}, "sites": {"on the Rh site": {"solution energy, eV": {"against pure Rh": {"r²SCAN": 2.17, "PBEsol": 2.41, "RPBE": 2.16, "optB86b-vdW": 2.33}, "Rh-rich (where Al vacancies cost nothing)": {"r²SCAN": 1.96, "PBEsol": 2.41, "RPBE": 1.92, "optB86b-vdW": 2.21}, "Al-rich (where Rh vacancies cost nothing)": {"r²SCAN": 0.18, "PBEsol": 0.47, "RPBE": 0.33, "optB86b-vdW": 0.48}}, "agreement": "r²SCAN, PBEsol, RPBE and optB86b-vdW put its value against pure Rh from 2.16 to 2.41 eV, a spread of 12% of r²SCAN's value.", "in r²SCAN": {"guest's nearest atoms' distances, Å": {"Al": [2.62, 2.62, 2.62, 2.62, 2.62, 2.62, 2.62, 2.62], "Rh": [2.94, 2.94, 2.95, 2.95, 2.95, 2.95]}, "guest's Bader charge, e": 0.1, "guest's Bader volume, Å³": 13.3, "guest's moment, μB": 2.93, "relaxation volume, Å³": 2.1, "those distances in the perfect crystal, Å": {"Al": [2.58, 2.58, 2.58, 2.58, 2.58, 2.58, 2.58, 2.58], "Rh": [2.98, 2.98, 2.98, 2.98, 2.98, 2.98]}, "guest's distance from the site, Å": 0.0, "largest move of a host atom, Å": 0.04, "strain energy of the fixed cell, eV": 0.0, "atoms around the guest (x y z from it, Å)": "Al -1.51 -1.51 1.51; Al -1.51 -1.51 -1.51; Al 1.51 -1.51 -1.51; Al 1.51 -1.51 1.51; Al -1.51 1.51 1.51; Al 1.51 1.51 1.51; Al -1.51 1.51 -1.51; Al 1.51 1.51 -1.51; Rh 0.00 -2.94 0.00; Rh -2.94 0.00 0.00; Rh 2.95 0.00 0.00; Rh 0.00 2.95 0.00; Rh 0.00 0.00 -2.95; Rh 0.00 0.00 2.95"}}, "on the Al site": {"solution energy, eV": {"against pure Al": {"r²SCAN": 1.85, "PBEsol": 2.25, "RPBE": 1.88, "optB86b-vdW": 2.09}, "Rh-rich (where Al vacancies cost nothing)": {"r²SCAN": -0.27, "PBEsol": 0.08, "RPBE": -0.01, "optB86b-vdW": 0.07}, "Al-rich (where Rh vacancies cost nothing)": {"r²SCAN": 1.51, "PBEsol": 2.02, "RPBE": 1.57, "optB86b-vdW": 1.8}}, "agreement": "r²SCAN, PBEsol, RPBE and optB86b-vdW put its value against pure Al from 1.85 to 2.25 eV, a spread of 22% of r²SCAN's value.", "in r²SCAN": {"guest's nearest atoms' distances, Å": {"Rh": [2.62, 2.62, 2.62, 2.62, 2.62, 2.62, 2.62, 2.62], "Al": [2.95, 2.95, 2.95, 2.95, 2.95, 2.96]}, "guest's Bader charge, e": 0.89, "guest's Bader volume, Å³": 9.9, "guest's moment, μB": 3.18, "relaxation volume, Å³": 1.7, "those distances in the perfect crystal, Å": {"Rh": [2.58, 2.58, 2.58, 2.58, 2.58, 2.58, 2.58, 2.58], "Al": [2.98, 2.98, 2.98, 2.98, 2.98, 2.98]}, "guest's distance from the site, Å": 0.0, "largest move of a host atom, Å": 0.04, "strain energy of the fixed cell, eV": 0.0, "atoms around the guest (x y z from it, Å)": "Rh -1.51 1.51 1.51; Rh -1.51 1.51 -1.51; Rh -1.51 -1.51 1.51; Rh -1.51 -1.51 -1.51; Rh 1.51 1.51 -1.51; Rh 1.51 -1.51 -1.51; Rh 1.51 1.51 1.51; Rh 1.51 -1.51 1.51; Al 0.00 0.00 2.95; Al 0.00 0.00 -2.95; Al 0.00 2.95 0.00; Al -2.95 0.00 0.00; Al 0.00 -2.95 0.00; Al 2.96 0.00 0.00"}}}, "compared": {"Rh-rich (where Al vacancies cost nothing)": {"lowest of these sites": {"r²SCAN": "Al site", "PBEsol": "Al site", "RPBE": "Al site", "optB86b-vdW": "Al site"}, "each route's highest saddle over the guest on its lowest site, eV": {"by Rh vacancies": {"r²SCAN": 7.57, "PBEsol": 7.75, "RPBE": 6.67, "optB86b-vdW": 7.17}, "by Al vacancies": {"r²SCAN": 3.01, "PBEsol": 3.08, "RPBE": 2.73, "optB86b-vdW": 2.88}}, "lowest of these routes": {"r²SCAN": "by Al vacancies", "PBEsol": "by Al vacancies", "RPBE": "by Al vacancies", "optB86b-vdW": "by Al vacancies"}}, "Al-rich (where Rh vacancies cost nothing)": {"lowest of these sites": {"r²SCAN": "Rh site", "PBEsol": "Rh site", "RPBE": "Rh site", "optB86b-vdW": "Rh site"}, "each route's highest saddle over the guest on its lowest site, or in a pair with a vacancy where that lies lower, eV": {"by Rh vacancies": {"r²SCAN": 3.67, "PBEsol": 3.57, "RPBE": 3.24, "optB86b-vdW": 3.38}, "by Al vacancies": {"r²SCAN": 6.24, "PBEsol": 6.64, "RPBE": 5.65, "optB86b-vdW": 6.01}}, "such a pair's depth under the lowest site, with its vacancy paid for and with no clusters, eV": {"on Rh sites": {"r²SCAN": 0.12, "PBEsol": 0.09, "RPBE": 0.1, "optB86b-vdW": 0.08}}, "lowest of these routes": {"r²SCAN": "by Rh vacancies", "PBEsol": "by Rh vacancies", "RPBE": "by Rh vacancies", "optB86b-vdW": "by Rh vacancies"}}}, "notes_on_the_results": {"doubts": ["The route by Rh vacancies has doubts, which its own record lists."]}, "run_times": ["r²SCAN relaxation of the perfect supercell, in our DFT code (108 atoms): 87 s on 16 vCPUs (AMD EPYC).", "r²SCAN single points at the full cutoff, on the fine mesh with a search for lower electronic states, and on the coarse mesh, in our DFT code, 3 runs (108 atoms): 36 to 50 s each on one H100.", "single points in PBEsol, RPBE, optB86b-vdW, in our DFT code, 3 runs (108 atoms): 10 to 27 s each on one H100.", "relaxations of a reference crystal or molecule in each functional, in our DFT code, 8 runs (1 to 2 atoms): 6 to 24 s each on 8 vCPUs (AMD EPYC, Intel Xeon).", "a search for single sites' forms with the learned potential PET-OMat-S 1.0, which only proposes structures, 2 runs (108 atoms): 43 s each on 4 vCPUs (AMD EPYC).", "r²SCAN relaxations of one site, in our DFT code, 2 runs (108 atoms): 198 to 207 s each on 8 vCPUs (Intel Xeon 6975P-C)."]}